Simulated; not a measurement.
{"formula": "C15H13N3OS2", "space_group": "P-1", "property": "spin–orbit splittings at the band edges", "method": {"name": "r²SCAN with spin–orbit coupling", "program": "dft", "known_error": "In our tests on 11 semiconductors with no atom heavier than tellurium, r²SCAN's split-off energies were typically 5% under the measured ones (in Carrier and Wei, arXiv:cond-mat/0403409), while its gaps are usually too narrow, and its spin splittings have had only one test against measurement (Sakano et al., arXiv:1205.3005)."}, "notes": ["The bands, and so the gap, were made self-consistent with spin–orbit coupling, with no atom moved.", "The crystal has an inversion, which with time reversal keeps every level twofold, so no band's spins are split.", "Coordinates of k are in the reciprocal axes of the conventional cell.", "The remaining notes are on the crystal's structure and ground state.", "In a crystal of molecules, the gap in r²SCAN+rVV10 was typically 35 to 45% narrower than by G₀W₀ in our tests."], "structure": {"cell": {"a": 8.117, "b": 8.987, "c": 10.934, "alpha": 73.78, "beta": 89.37, "gamma": 69.23}, "sites": [["C", "2i", 0.0339, 0.2305, 0.4723], ["C", "2i", 0.0413, 0.3022, 0.6717], ["C", "2i", 0.1085, 0.2474, 0.1302], ["C", "2i", 0.1073, 0.7377, 0.294], ["C", "2i", 0.1109, 0.2848, 0.5553], ["C", "2i", 0.1146, 0.8076, 0.4921], ["C", "2i", 0.1215, 0.1276, 0.0682], ["C", "2i", 0.1836, 0.7928, 0.3766], ["C", "2i", 0.2127, 0.5866, 0.9241], ["C", "2i", 0.2651, 0.3835, 0.6864], ["C", "2i", 0.2864, 0.0045, 0.0771], ["C", "2i", 0.3511, 0.4279, 0.9101], ["C", "2i", 0.4036, 0.127, 0.2061], ["C", "2i", 0.4295, 0.0038, 0.146], ["C", "2i", 0.4484, 0.8716, 0.7144], ["H", "2i", 0.007, 0.1336, 0.0152], ["H", "2i", 0.035, 0.5349, 0.83], ["H", "2i", 0.089, 0.218, 0.3835], ["H", "2i", 0.1615, 0.723, 0.2052], ["H", "2i", 0.1766, 0.8509, 0.555], ["H", "2i", 0.2988, 0.8249, 0.3508], ["H", "2i", 0.3025, 0.9093, 0.0301], ["H", "2i", 0.3047, 0.3242, 0.9366], ["H", "2i", 0.3194, 0.9401, 0.7406], ["H", "2i", 0.4727, 0.3982, 0.9687], ["H", "2i", 0.4543, 0.9305, 0.613], ["H", "2i", 0.4398, 0.0896, 0.8469], ["H", "2i", 0.4597, 0.7443, 0.7242], ["O", "2i", 0.2514, 0.6748, 0.9773], ["N", "2i", 0.0474, 0.6187, 0.8731], ["N", "2i", 0.1306, 0.36, 0.7428], ["N", "2i", 0.2452, 0.2475, 0.1974], ["S", "2i", 0.2968, 0.3396, 0.5399], ["S", "2i", 0.4158, 0.447, 0.7485]], "relaxed_in": "r²SCAN+rVV10", "starting_structure": "a measured one from the Crystallography Open Database"}, "values": {"r²SCAN_gap_without_the_coupling_eV": 3.29, "r²SCAN_gap_with_the_coupling_eV": 3.29, "valence_top_at": "near k = (0.25, 0.58, 0.25)", "conduction_bottom_at": "zone-boundary point k = (0.5, 0, −0.5)", "valence_spin_splitting_meV": 0, "valence_spin_splitting_coefficient_α_eV_Å": 0, "conduction_spin_splitting_meV": 0, "conduction_spin_splitting_coefficient_α_eV_Å": 0}, "ground_state": {"method": "r²SCAN+rVV10", "program": "dft", "energy_above_hull_meV_per_atom": 199, "magnetic_order": "none"}, "notes_on_the_results": {"notes": ["Without the coupling, neither edge is a threefold level that lies clear of the other bands, so no split-off energy is given."]}, "run_times": {"this_property": ["r²SCAN single point, 2 runs (68 atoms): 11 s (18 k-points) and 60 s (60 k-points) on 16 vCPUs (Intel Xeon).", "r²SCAN single point with band energies, 3 runs (68 atoms, 18 k-points): from 18 s (bands at 15 k-points) to 50 s (bands at 95 k-points) on 16 vCPUs (Intel Xeon), summing to 1.9 min.", "r²SCAN+SOC single point with band energies (68 atoms, 18 k-points, with a search for the band edges over many further k-points): 38 s on 16 vCPUs (Intel Xeon).", "Together these used 59 vCPU-minutes."]}}